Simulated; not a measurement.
{"formula": "KLiSO4", "space_group": "P6_3", "property": "large polarons", "method": {"name": "r²SCAN, by Fröhlich's model and Feynman's solution of it, from the band masses, the Born charges and the vibrations at Γ", "program": "dft", "known_error": "In our tests on six simple semiconductors and halides, the electrons' coupling lay within 20% of the value that follows from measurements in five (listed by Devreese, arXiv:cond-mat/0004497) and was half of it in CuCl (whose measured phonon we took from memory), and holes, edges of d or f bands and compounds of Pb, Bi or Po weren't tested."}, "notes": ["Masses are in electron masses, at the polar phonons' energy from each band edge, and α is the Fröhlich coupling. The model leaves out short-range forces, which can trap a carrier whatever its α.", "Here k is in the reciprocal vectors of the cell that is given.", "The remaining notes are on the crystal's structure and ground state.", "The gap in r²SCAN is typically 20 to 30% too narrow, by our tests."], "values": {"electron_frohlich_coupling": 3.69, "electron_polaron_binding_meV": 193, "electron_polaron_mass_m_e": 1.4, "hole_frohlich_coupling": 11.0, "hole_polaron_binding_meV": null, "hole_polaron_mass_m_e": null, "mean_longitudinal_polar_phonon_meV": 50}, "structure": {"cell": {"a": 5.11, "c": 8.71}, "sites": [["K", "2a", 0, 0, 0], ["Li", "2b", "1/3", "2/3", 0.1871], ["S", "2b", "1/3", "2/3", 0.7983], ["O", "2b", "1/3", "2/3", 0.9683], ["O", "6c", 0.0574, 0.3946, 0.7432]], "relaxed_in": "r²SCAN", "starting_structure": "a measured one from the Crystallography Open Database"}, "ground_state": {"method": "r²SCAN", "program": "dft", "energy_above_hull_meV_per_atom": 0, "magnetic_order": "none"}, "notes_on_the_results": {"notes": ["ε∞ is 2.19 and ε₀ is 5.17, and 1/ε∞ − 1/ε₀, as a mean over directions, is 0.264. The longitudinal polar modes that screen most lie between 20 and 149 meV. One mean stands for them only roughly.", "Electrons, at Γ: the conductivity mass is 0.61, and α uses ⟨√m⟩² = 0.61. Summed over the polar modes, α is 3.69, and with a mean phonon of 50 meV the length √(ħ/2mω) is 11.3 Å. The polaron is bound by 193 meV, and its mass is 1.4.", "Holes, at a point near k = (0, 0, 0.33): the conductivity mass is 5.0, and α uses ⟨√m⟩² = 5.4. Summed over the polar modes, α is 11.02, and with a mean phonon of 49 meV the length √(ħ/2mω) is 3.8 Å. The polaron is bound by 780 meV, and its mass is 980. The polaron's binding and mass count as no value, since so strongly coupled a carrier may well trap itself and hop, which a large polaron's model doesn't describe. Another valley at M, 0.05 eV further from the gap, is left out."]}, "run_times": {"this_property": ["r²SCAN DFPT Γ-point phonons, permittivity and Born charges with their ground state (14 atoms, 75 k-points, further k-points of its own for the field's response): 23 s on 16 vCPUs (AMD EPYC).", "r²SCAN single point with band energies, 6 runs (14 atoms, 75 k-points): from 7 s (bands at 7 k-points) to 24 s (bands at 64 k-points) on 4 vCPUs (AMD EPYC), summing to 76 s.", "Together these used 11 vCPU-minutes."]}}